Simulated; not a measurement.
{"formula": "Na3CoCl6", "space_group": "P-1", "property": "magnetic ordering temperature, exchange couplings and magnons", "method": {"name": "r²SCAN+U (U = 2.3 eV on Co) fit to collinear orders' energies, with a classical Monte Carlo", "program": "The DFT code and UppASD 6.0.2", "known_error": "On oxides and fluorides with a U it was mostly too low, and came within a quarter of the measured ordering temperature for 7 of 9 in our first test but only 1 of 11 in a second, where it gave 0.1 to 2 times the measured one, and it was far too high for a ferromagnetic iodide."}, "notes": ["These values belong to the calculated collinear order, which may well not be the real one, and another order would have others.", "The couplings are from the energies of collinear orders, with the relaxed crystal held. 17 runs were made, in cells of up to 80 atoms. The k-meshes have 6 to 12 points.", "The model leaves out anisotropy, which can hold a collinear order against a small gain.", "The Curie–Weiss temperature is much rougher than an ordering temperature, and can have the wrong sign where couplings compete.", "A coupling's neighbours are the number of such pairs that an atom of its first site has, on average.", "With the same couplings, quantum spins S would have mean-field and Curie–Weiss temperatures (S + 1)/S times as large as these classical ones.", "With a U the couplings and magnons may still be too strong. Classical spins order too low, which can hide that in the temperature.", "An element's sites are numbered as they come in the structure.", "The remaining notes are on the crystal's structure and ground state.", "The crystal's structure is within 0.1 Å of space group R-3.", "In our tests on five chlorides and bromides, the gap in r²SCAN with a U was up to 1.5 eV too narrow.", "r²SCAN+U can choose the wrong magnetic order, or give one to a crystal that really has none.", "With a U, an order of the d orbitals can distort a crystal far more than it really does."], "caution": "Some of these results are doubtful; see the notes after them.", "structure": {"cell": {"a": 7.817, "b": 7.824, "c": 7.899, "alpha": 90.63, "beta": 91.14, "gamma": 90.96}, "sites": [["Na", "2i", 0.0743, 0.5833, 0.7468], ["Na", "2i", 0.2499, 0.9305, 0.419], ["Na", "2i", 0.4205, 0.2563, 0.9287], ["Co", "1a", 0, 0, 0], ["Co", "1h", 0.5, 0.5, 0.5], ["Cl", "2i", 0.0517, 0.9309, 0.7089], ["Cl", "2i", 0.0699, 0.2916, 0.9533], ["Cl", "2i", 0.2136, 0.5659, 0.4191], ["Cl", "2i", 0.2913, 0.9546, 0.0727], ["Cl", "2i", 0.4207, 0.2148, 0.5681], ["Cl", "2i", 0.4351, 0.5832, 0.7861]], "relaxed_in": "r²SCAN+U (U = 2.3 eV on Co)", "starting_structure": "a calculated one from the Alexandria database"}, "values": {"neel_temperature_K": null, "mean_field_temperature_K": null, "curie_weiss_temperature_K": -20, "model_keeps_the_order": false, "magnon_bandwidth_meV": null, "mean_spins_with_what_they_induce_μB": {"Co1": 4.0, "Co2": 4.0}, "chief_couplings": [{"pair": "Co1–Co2", "distance_Å": 6.69, "neighbours": 2, "spins": "parallel", "J_meV": 0.05}, {"pair": "Co1–Co2", "distance_Å": 6.81, "neighbours": 2, "spins": "opposed", "J_meV": -0.39}, {"pair": "Co1–Co2", "distance_Å": 6.83, "neighbours": 2, "spins": "parallel", "J_meV": -0.25}, {"pair": "Co1–Co2", "distance_Å": 6.85, "neighbours": 2, "spins": "opposed", "J_meV": -0.27}, {"pair": "Co1–Co1", "distance_Å": 7.82, "neighbours": 2, "spins": "opposed", "J_meV": -1.32}, {"pair": "Co1–Co1", "distance_Å": 7.82, "neighbours": 2, "spins": "opposed", "J_meV": -0.79}, {"pair": "Co1–Co1", "distance_Å": 7.9, "neighbours": 2, "spins": "parallel", "J_meV": -0.49}, {"pair": "Co2–Co2", "distance_Å": 7.82, "neighbours": 2, "spins": "opposed", "J_meV": -0.36}, {"pair": "Co2–Co2", "distance_Å": 7.82, "neighbours": 2, "spins": "opposed", "J_meV": -0.15}, {"pair": "Co2–Co2", "distance_Å": 7.9, "neighbours": 2, "spins": "parallel", "J_meV": -0.29}]}, "ground_state": {"method": "r²SCAN+U", "program": "dft", "energy_above_hull_meV_per_atom": 69, "magnetic_order": "antiferromagnetic"}, "notes_on_the_results": {"notes": ["They are fitted to E = −Σ J e·e over pairs of unit vectors, so a positive J favours parallel spins. There are 10 couplings, out to 7.9 Å, which take in those of longer bonds. The fit misses the energies by 0.01 meV per spin, where those energies span 4.0 meV per spin.", "All of one atom's couplings add up to: Co1 +4.16, Co2 +1.37 meV. In such a sum each counts as positive where it favours this order. In the model, parallel spins lie 4.0 meV per spin above this order, with the structure held.", "Cooled in UppASD, the model ends in a spiral or canted state, 0.39 meV per spin below this order. That gain is 21.9% of the cooled state's energy. In that state the Co1–Co2 pairs at 6.81 Å that are opposed in this order have a mean cosine of −0.31, and the Co1–Co1 pairs at 7.90 Å that are parallel in this order have a mean cosine of −0.81.", "In a classical Monte Carlo (UppASD) the cooled state orders at 13 K, against 20 K in mean field. Since that state isn't the collinear order that was calculated, neither of its temperatures is given as a value.", "The remaining notes are on the crystal's structure and ground state.", "The crystal's relaxation began in space group R-3 with 20 atoms in the primitive cell, and didn't keep that symmetry."]}, "run_times": {"this_property": ["r²SCAN+U single point, 17 runs (spin-polarised): from 25 s (40 atoms, 12 k-points) to 2.9 min (80 atoms, 8 k-points) on 16 vCPUs (Intel Xeon), summing to 18 min.", "UppASD, classical Heisenberg Monte Carlo temperature scan with the model's ground state (4 spins and 28 couplings per cell, supercells of some thousands of spins): 24 s on 16 vCPUs (Intel Xeon).", "Together these used 4.8 vCPU-hours."]}}